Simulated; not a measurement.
{"formula": "Y2MgAl", "space_group": "P4/mmm", "property": "relaxed structure and formation energy", "method": {"name": "r²SCAN", "program": "dft", "known_error": "On alloys and other crystals with few anions or none in our tests, it missed measured formation enthalpies by 0.05 eV per atom and volumes by 1.5% on average. Its competing phases and elements may have used any of our builds. Put on one zero, their energies agreed within 0.13 meV per atom in nine of ten, but about one magnetic run in fifty ended in another state."}, "notes": ["A learned potential took the relaxation's first steps, and DFT finished it. No distortion of lower symmetry was looked for, except any that an order of spins or orbitals brings, so the crystal may be unstable against one.", "The hull is built from a list of measured and predicted phases of these elements, in the same method. Most of those were relaxed by a learned potential and then loosely by DFT, which in a few left the potential's cell as it was.", "In our tests the cohesive energies of 22 transition metals missed by 0.4 eV per atom on average, and a compound carries its elements' errors in proportion.", "The states at the Fermi level are averaged over about 0.1 eV.", "The formation energy is relative to hcp Y (ferromagnetic in r²SCAN, unlike the real metal; the moments lower that metal by about 40 meV per Y atom), hcp Mg and fcc Al."], "values": {"formation_energy_eV_per_atom": -0.301, "energy_above_hull_meV_per_atom": 18, "cohesive_energy_eV_per_atom": 3.69, "band_gap_eV": 0.0, "states_at_fermi_level_per_eV_per_atom": 0.63, "unenhanced_sommerfeld_coefficient_mJ_per_K2_per_mol_of_atoms": 1.49, "density_g_per_cm3": 3.78, "volume_Å3_per_atom": 25.17, "magnetic_order": "none", "dimensions_of_bonding": 3, "is_polar": false, "nearest_neighbours_Å": {"Y–Al": 3.2, "Y–Mg": 3.2}, "neighbours": {"Y": "4 Mg at 3.20 Å, 4 Al at 3.20 Å and 6 Y (4 at 3.67 and 2 at 3.73 Å)", "Mg": "8 Y at 3.20 Å", "Al": "8 Y at 3.20 Å"}, "shortest_distances_of_other_pairs_Å": {"Mg–Al": 3.67, "Mg–Mg": 3.73, "Al–Al": 3.73}, "lowest_mixture_of_other_formulas": [{"formula": "Y3MgAl2", "space_group": "P-3m1", "share_of_atoms": 0.6, "formation_energy_eV_per_atom": -0.364, "structure_is_from": "Alexandria"}, {"formula": "Y4Mg3Al", "space_group": "R-3m", "share_of_atoms": 0.4, "formation_energy_eV_per_atom": -0.212, "structure_is_from": "Alexandria"}], "energy_above_that_mixture_meV_per_atom": 2}, "structure": {"cell": {"a": 5.196, "c": 3.729}, "sites": [["Y", "2e", 0, 0.5, 0.5], ["Mg", "1a", 0, 0, 0], ["Al", "1c", 0.5, 0.5, 0]], "relaxed_in": "r²SCAN", "before_relaxation": {"source": "a calculated one from the Open Quantum Materials Database", "space_group": "P4/mmm", "cell": {"a": 5.192, "c": 3.722}, "sites": [["Y", "2e", 0, 0.5, 0.5], ["Mg", "1a", 0, 0, 0], ["Al", "1c", 0.5, 0.5, 0]]}}, "notes_on_the_results": {"notes": ["The crystal lies 18 meV per atom above another structure of this formula, one from the Materials Project in space group Fm-3m. That structure has a formation energy of −0.319 eV per atom and 24.9 Å³ per atom, and is listed with 4 atoms in its primitive cell. On its own mesh of k-points, that structure's gap is zero in r²SCAN.", "No lower state came from starting with parallel or opposed spins."]}, "run_times": {"relaxation_and_ground_state": ["The learned potential PET-MAD, first guess at the structure, which DFT may not use (4 atoms): 11 s on 4 vCPUs (AMD EPYC).", "r²SCAN single point, 12 runs: from 4 s (4 atoms, 320 k-points, light settings) to 16 s (4 atoms, 300 k-points, spin-polarised, light settings) on 4 vCPUs (Intel Xeon), summing to 2.0 min.", "r²SCAN relaxation (4 atoms, 350 k-points, 3 steps): 13 s on 4 vCPUs (Intel Xeon).", "r²SCAN relaxation (4 atoms, 2,106 k-points, 4 steps): 12 s on 16 vCPUs (Intel Xeon).", "r²SCAN single point with band energies (4 atoms, 432 k-points, bands at 213 k-points): 12 s on 4 vCPUs (Intel Xeon).", "Together these used 13 vCPU-minutes."]}}